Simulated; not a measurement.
{"formula": "PdGa2Br8", "space_group": "C2/m", "property": "effective masses", "method": {"name": "r²SCAN+rVV10 without spin–orbit coupling or phonons, as the bare bands' conductivity masses, averaged over each edge's carriers at 300 K", "program": "The DFT code and BoltzTraP2 26.3.1"}, "notes": ["A carrier's mass is the harmonic mean over directions.", "The distance to the next band is the least at one k-point, among the states within 0.1 eV of the edge.", "Values are capped at 50 mₑ. A heavier mass is only rough, and the interpolation's noise can make it far too light.", "Coordinates of k are in the reciprocal axes of the conventional cell."], "caution": "Some of these results are doubtful; see the notes after them.", "values": {"electron_mass_mₑ": 7.6, "electron_masses_by_direction_mₑ": {"along b": 3.2, "at 12° from [101]": 13, "at 20° from [10−1]": "over 50"}, "electron_density_of_states_mass_mₑ": 11, "effective_density_of_conduction_states_at_300_K_per_cm3": 8.6e+20, "conduction_bottom_at": "zone-boundary point k = (0.5, 0.5, 0)", "distance_to_the_next_conduction_band_eV": 1.93, "hole_mass_mₑ": 7.5, "hole_masses_by_direction_mₑ": {"at 8° from [10−1]": 3.9, "across that direction": 14}, "hole_density_of_states_mass_mₑ": 10, "effective_density_of_valence_states_at_300_K_per_cm3": 8.3e+20, "valence_top_at": "near k = (0.07, 0, 0.38)", "distance_to_the_next_valence_band_eV": 0.0}, "structure": {"cell": {"a": 12.584, "b": 7.721, "c": 7.033, "beta": 94.17}, "sites": [["Pd", "2a", 0, 0, 0], ["Ga", "4i", 0.2117, 0, 0.3354], ["Br", "4i", 0.1604, 0, 0.6419], ["Br", "4i", 0.3904, 0, 0.3084], ["Br", "8j", 0.1183, 0.2232, 0.1482]], "relaxed_in": "r²SCAN+rVV10", "starting_structure": "a measured one from the Crystallography Open Database"}, "ground_state": {"method": "r²SCAN+rVV10", "program": "dft", "energy_above_hull_meV_per_atom": 1, "magnetic_order": "none"}, "notes_on_the_results": {"notes": ["Electrons, whose edge lies at the zone-boundary point k = (0.5, 0.5, 0): 3.25 mₑ along b, 13.1 at 12° from [101] and 85 at 20° from [10−1], with a harmonic mean of 7.57. Their density-of-states mass, with all bands and valleys, is 10.6 mₑ. At the edge's own wavevector, the next band lies 2.52 eV higher. Among the states within 0.1 eV of the edge, that vertical distance falls to about 1.93 eV.", "HSE06 puts the valence top at Γ, so the holes' masses may differ from these.", "The remaining notes are on the crystal's structure and ground state.", "Its volume ends 7% smaller than in the measured structure from which it began. The calculation leaves out thermal and zero-point expansion.", "In our tests on crystals of molecules, so narrow a gap in r²SCAN+rVV10 was typically 25 to 40% narrower than HSE06's."], "on_the_method": {"known_error": "We have no test on crystals of molecules or on bands as narrow as its electrons' and holes', whose masses depend strongly on the functional, and whose real carriers often hop as small polarons."}}, "run_times": {"this_property": ["r²SCAN+rVV10 single point with band energies, 5 runs (11 atoms, 30 k-points): from 7 s (bands at 53 k-points) to 16 s (bands at 320 k-points) on 16 vCPUs (AMD EPYC), summing to 61 s.", "r²SCAN+rVV10 single point with band energies (11 atoms, 30 k-points, bands at 1 k-point): 10 s on 4 vCPUs (AMD EPYC).", "BoltzTraP2, band interpolation and Boltzmann transport (11 atoms, 7 bands, 404 irreducible k-points): 6 s on 4 vCPUs (AMD EPYC).", "Together these used 17 vCPU-minutes."]}}